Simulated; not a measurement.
{"formula": "AuBrF6", "space_group": "P2_1", "property": "infrared spectrum", "method": {"name": "r²SCAN+rVV10, from the harmonic vibrations at Γ and the Born charges, with the response to a field in r²SCAN", "program": "dft", "known_error": "In our tests of r²SCAN on 200 measured infrared and Raman lines of 41 crystals, half of the frequencies were within 1.6% and nine in ten within 7%, soft ones worst, but no intensity was compared with a measurement."}, "notes": ["By symmetry, the optical modes are 23A + 22B, seen in both Raman and infrared spectra.", "Only a few kinds of bond are examined in naming a mode's motion, so it may also stretch others.", "The lines are at their harmonic, transverse frequencies. Stability away from Γ wasn't calculated. Intensities are areas, averaged over directions and for a mole of the formula as it's written. A relative one has the largest as 100. Brackets give the direction of the field that is absorbed. Only the main shares of the kinetic energy are given.", "The values leave out spin–orbit coupling.", "The remaining notes are on the crystal's structure and ground state.", "In our tests on compounds of Rh, Ir, Pd, Pt or Au with oxygen or a halogen, the gap in r²SCAN+rVV10 was typically 30 to 50% narrower than HSE06's, which may itself be too wide."], "caution": "Some of these results are doubtful; see the notes after them.", "values": {"infrared_active_lines": 45, "strongest_line_cm-1": 485, "its_intensity_km_per_mol": 345, "total_intensity_km_per_mol": 1720, "highest_polar_longitudinal_frequency_cm-1": 659, "lines": [{"frequency_cm-1": 40, "symmetry": "B (⊥ b)", "relative_intensity": 0, "raman_active": true, "kinetic_energy": "Au 43%, F 38%, Br 19%"}, {"frequency_cm-1": 40, "symmetry": "A (∥ b)", "relative_intensity": 0, "raman_active": true, "kinetic_energy": "F 43%, Br 40%, Au 18%"}, {"frequency_cm-1": 52, "symmetry": "A (∥ b)", "relative_intensity": 0, "raman_active": true, "kinetic_energy": "Au 63%, F 35%"}, {"frequency_cm-1": 65, "symmetry": "B (⊥ b)", "relative_intensity": 0, "raman_active": true, "kinetic_energy": "F 64%, Br 30%"}, {"frequency_cm-1": 74, "symmetry": "A (∥ b)", "relative_intensity": 0, "raman_active": true, "kinetic_energy": "F 73%"}, {"frequency_cm-1": 76, "symmetry": "A (∥ b)", "relative_intensity": 1, "raman_active": true, "kinetic_energy": "F 86%"}, {"frequency_cm-1": 80, "symmetry": "B (⊥ b)", "relative_intensity": 0, "raman_active": true, "kinetic_energy": "F 54%, Au 28%, Br 18%"}, {"frequency_cm-1": 88, "symmetry": "A (∥ b)", "relative_intensity": 0, "raman_active": true, "kinetic_energy": "F 41%, Br 36%, Au 22%"}, {"frequency_cm-1": 89, "symmetry": "B (⊥ b)", "relative_intensity": 0, "raman_active": true, "kinetic_energy": "F 89%"}, {"frequency_cm-1": 97, "symmetry": "B (⊥ b)", "relative_intensity": 1, "raman_active": true, "kinetic_energy": "F 51%, Br 28%, Au 21%"}, {"frequency_cm-1": 108, "symmetry": "A (∥ b)", "relative_intensity": 0, "raman_active": true, "kinetic_energy": "Au 51%, F 29%, Br 19%"}, {"frequency_cm-1": 119, "symmetry": "A (∥ b)", "relative_intensity": 0, "raman_active": true, "kinetic_energy": "F 94%"}, {"frequency_cm-1": 138, "symmetry": "B (⊥ b)", "relative_intensity": 0, "raman_active": true, "kinetic_energy": "F 94%"}, {"frequency_cm-1": 158, "symmetry": "A (∥ b)", "relative_intensity": 0, "raman_active": true, "kinetic_energy": "F 95%"}, {"frequency_cm-1": 159, "symmetry": "B (⊥ b)", "relative_intensity": 0, "raman_active": true, "kinetic_energy": "F 93%"}, {"frequency_cm-1": 178, "symmetry": "A (∥ b)", "relative_intensity": 0, "raman_active": true, "kinetic_energy": "F 77%, Br 19%"}, {"frequency_cm-1": 187, "symmetry": "B (⊥ b)", "relative_intensity": 0, "raman_active": true, "kinetic_energy": "F 62%, Br 32%"}, {"frequency_cm-1": 194, "symmetry": "A (∥ b)", "relative_intensity": 2, "raman_active": true, "kinetic_energy": "F 82%, Br 16%"}, {"frequency_cm-1": 197, "symmetry": "B (⊥ b)", "relative_intensity": 6, "raman_active": true, "kinetic_energy": "F 76%, Au 21%"}, {"frequency_cm-1": 203, "symmetry": "A (∥ b)", "relative_intensity": 2, "raman_active": true, "kinetic_energy": "F 59%, Br 28%"}, {"frequency_cm-1": 212, "symmetry": "B (⊥ b)", "relative_intensity": 5, "raman_active": true, "kinetic_energy": "F 68%, Br 25%"}, {"frequency_cm-1": 228, "symmetry": "B (⊥ b)", "relative_intensity": 0, "raman_active": true, "kinetic_energy": "F 81%"}, {"frequency_cm-1": 233, "symmetry": "A (∥ b)", "relative_intensity": 0, "raman_active": true, "kinetic_energy": "F 84%"}, {"frequency_cm-1": 239, "symmetry": "B (⊥ b)", "relative_intensity": 4, "raman_active": true, "kinetic_energy": "F 84%"}, {"frequency_cm-1": 247, "symmetry": "A (∥ b)", "relative_intensity": 3, "raman_active": true, "kinetic_energy": "F 91%"}, {"frequency_cm-1": 258, "symmetry": "A (∥ b)", "relative_intensity": 0, "raman_active": true, "kinetic_energy": "F 83%, Br 16%"}, {"frequency_cm-1": 259, "symmetry": "B (⊥ b)", "relative_intensity": 0, "raman_active": true, "kinetic_energy": "F 92%"}, {"frequency_cm-1": 279, "symmetry": "B (⊥ b)", "relative_intensity": 2, "raman_active": true, "kinetic_energy": "F 91%"}, {"frequency_cm-1": 281, "symmetry": "A (∥ b)", "relative_intensity": 2, "raman_active": true, "kinetic_energy": "F 90%"}, {"frequency_cm-1": 306, "symmetry": "B (⊥ b)", "relative_intensity": 2, "raman_active": true, "kinetic_energy": "F 93%"}, {"frequency_cm-1": 308, "symmetry": "A (∥ b)", "relative_intensity": 43, "raman_active": true, "kinetic_energy": "F 92%"}, {"frequency_cm-1": 345, "symmetry": "B (⊥ b)", "relative_intensity": 27, "raman_active": true, "kinetic_energy": "F 83%"}, {"frequency_cm-1": 349, "symmetry": "A (∥ b)", "relative_intensity": 0, "raman_active": true, "kinetic_energy": "F 87%"}, {"frequency_cm-1": 485, "symmetry": "B (⊥ b)", "relative_intensity": 2, "raman_active": true, "kinetic_energy": "F 93%"}, {"frequency_cm-1": 485, "symmetry": "A (∥ b)", "relative_intensity": 100, "raman_active": true, "kinetic_energy": "F 95%"}, {"frequency_cm-1": 515, "symmetry": "B (⊥ b)", "relative_intensity": 80, "raman_active": true, "kinetic_energy": "F 91%"}, {"frequency_cm-1": 535, "symmetry": "A (∥ b)", "relative_intensity": 1, "raman_active": true, "kinetic_energy": "F 94%"}, {"frequency_cm-1": 584, "symmetry": "B (⊥ b)", "relative_intensity": 0, "raman_active": true, "kinetic_energy": "F 88%"}, {"frequency_cm-1": 587, "symmetry": "A (∥ b)", "relative_intensity": 82, "raman_active": true, "kinetic_energy": "F 88%"}, {"frequency_cm-1": 594, "symmetry": "A (∥ b)", "relative_intensity": 19, "raman_active": true, "kinetic_energy": "F 87%"}, {"frequency_cm-1": 600, "symmetry": "A (∥ b)", "relative_intensity": 30, "raman_active": true, "kinetic_energy": "F 83%", "motion": "stretches Br–F"}, {"frequency_cm-1": 611, "symmetry": "B (⊥ b)", "relative_intensity": 47, "raman_active": true, "kinetic_energy": "F 91%"}, {"frequency_cm-1": 619, "symmetry": "B (⊥ b)", "relative_intensity": 6, "raman_active": true, "kinetic_energy": "F 80%, Br 17%", "motion": "stretches Br–F"}, {"frequency_cm-1": 635, "symmetry": "A (∥ b)", "relative_intensity": 1, "raman_active": true, "kinetic_energy": "F 83%, Br 16%", "motion": "stretches Br–F"}, {"frequency_cm-1": 641, "symmetry": "B (⊥ b)", "relative_intensity": 23, "raman_active": true, "kinetic_energy": "F 83%", "motion": "stretches Br–F"}]}, "structure": {"cell": {"a": 5.158, "b": 5.658, "c": 8.436, "beta": 99.61}, "sites": [["Au", "2a", 0.2521, 0, 0.4056], ["Br", "2a", 0.0317, 0.9854, 0.8312], ["F", "2a", 0.1743, 0.8181, 0.2033], ["F", "2a", 0.1994, 0.7143, 0.871], ["F", "2a", 0.2069, 0.7257, 0.5302], ["F", "2a", 0.3013, 0.2798, 0.2745], ["F", "2a", 0.3076, 0.1446, 0.9267], ["F", "2a", 0.3293, 0.1866, 0.596]], "relaxed_in": "r²SCAN+rVV10", "starting_structure": "a calculated one from the Materials Project"}, "ground_state": {"method": "r²SCAN+rVV10", "program": "dft", "energy_above_hull_meV_per_atom": 0, "magnetic_order": "none"}, "notes_on_the_results": {"notes": ["The second strongest line, at 587 cm⁻¹, is 82% as strong as the strongest, so a small error could make them change places.", "The Born charges, as means over directions and each element's atoms, are 2.29 for Au, 3.00 for Br and −0.88 for F. A line's dipole needn't follow from the mean Born charges, since their principal values run from 1.13 to 3.20 for Au, from 1.18 to 4.29 for Br and from −2.46 to −0.24 for F."]}, "run_times": {"this_property": ["r²SCAN+rVV10 finite-difference Γ-point phonons with their ground state (16 atoms, 72 k-points): 7.6 min on 16 vCPUs (Intel Xeon).", "r²SCAN DFPT permittivity and Born charges with their ground state (16 atoms, 72 k-points, further k-points of its own for the field's response): 23 s on 16 vCPUs (AMD EPYC).", "Together these used 2.1 vCPU-hours."]}}